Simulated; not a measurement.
{"formula": "CsCeIn2I6", "space_group": "R3", "property": "magnetic ground state among collinear orders", "method": {"name": "r²SCAN+U (U = 1 eV on Ce)", "program": "dft", "known_error": "On oxides and halides of Ce and uranium we have tested it on only two measured magnets, which are too few to give its error."}, "notes": ["The moments are spins alone, and a site's is that within a sphere whose radius is about 0.4 of its atom's shortest bond.", "The electrons with a U may settle in several states, and this is the lowest that a search found in this cell. The moment on Ce is the spin alone, without the orbital moment, which opposes the spin and is usually larger.", "The ground state leaves out spin–orbit coupling, which may narrow its gap.", "In our tests on UO₂, CeO₂ and CeF₃, the gap in r²SCAN+U was about 1 to 3 eV too narrow (against the measured gaps in Chen and Kaltsoyannis, J. Phys. Chem. C 126, 11426, 2022; Lukens et al., Chemical Science, 2023; and Itoh et al., Journal of Luminescence, 2009)."], "caution": "Some of these results are doubtful; see the notes after them.", "values": {"magnetic_order": "ferromagnetic", "kind_of_order_is_decided_in_this_method": false, "net_moment_μB_per_formula_unit": 1.0, "magnetisation_T": 0.023, "site_moments_μB": {"Ce": 1.03}, "list_of_orders": [{"order": "spins opposed in 2/3 of the Ce–Ce pairs at 8.74 Å and 2/3 at 9.25 Å", "energy_meV_per_magnetic_atom": -0.4}, {"order": "spins opposed in 2/3 of the Ce–Ce pairs at 8.74 Å and 1/3 at 9.25 Å", "energy_meV_per_magnetic_atom": -0.4}, {"order": "parallel spins", "energy_meV_per_magnetic_atom": 0}, {"order": "spins opposed in none of the Ce–Ce pairs at 8.74 Å and all at 9.25 Å", "energy_meV_per_magnetic_atom": 0.6}]}, "structure": {"cell": {"a": 8.74, "c": 23.256}, "sites": [["Cs", "3a", 0, 0, 0], ["Ce", "3a", 0, 0, 0.4814], ["In", "3a", 0, 0, 0.2896], ["In", "3a", 0, 0, 0.8059], ["I", "9b", 0.0128, 0.3088, 0.5546], ["I", "9b", 0.027, 0.6088, 0.0608]], "relaxed_in": "r²SCAN+U (U = 1 eV on Ce)", "starting_structure": "a calculated one from the Alexandria database"}, "ground_state": {"method": "r²SCAN+U", "program": "dft", "energy_above_hull_meV_per_atom": 39}, "notes_on_the_results": {"notes": ["By their coarse meshes of k-points, the list's energies can be several meV off.", "The magnetic order is undecided, since the lowest states are too close to rank with confidence. One of them has opposed spins and no net moment, and the values are for another. The spins lie 8.7 Å or more apart and hardly couple, so they would be paramagnetic at all but the lowest temperatures.", "This is the lowest state found from five collinear starts. The list's distances and energies, per Ce, are from rougher runs with fewer k-points, on the structure relaxed from parallel spins. With the full k-points, and relaxed only where that promised a gain, the best other state lies within 0.1 meV per Ce of it. The list leaves out the state without moments, which lies at +989.", "Its bands and formation energy have no values with spin–orbit coupling, since the further runs for that didn't find the crystal's magnetic state again.", "The sizes of their spin moments in μB with the coupling, and in brackets without it, are: Ce 1.02 (1.03), net 0.99 (1.00) per formula unit."]}}